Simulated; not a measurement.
{"formula": "Y5Ru2Sn", "space_group": "I4/mcm", "property": "magnetic moments under pressure", "method": {"name": "r²SCAN, from cells of slightly less and more volume with the shape and atoms relaxed, at 0 K", "program": "dft", "known_error": "In our tests of r²SCAN on three strongly magnetic metals, the net moment's fall with pressure was within 12% of the measured one in two of them, but three times too small in YFe₂, and in 29 crystals whose d ln m/d ln V was 1 or more, another meta-GGA found no magnetic order in half, and typically differed by a factor of two in the rest."}, "notes": ["The values leave out spin–orbit coupling."], "caution": "Some of these results are doubtful; see the notes after them.", "structure": {"cell": {"a": 7.693, "c": 13.709}, "sites": [["Y", "4c", 0, 0, 0], ["Y", "16l", 0.1601, 0.6601, 0.1336], ["Ru", "8h", 0.3611, 0.8611, 0], ["Sn", "4a", 0, 0, 0.25]], "relaxed_in": "r²SCAN", "starting_structure": "a calculated one from the Alexandria database"}, "values": {"log_moment_slope_with_log_volume": null, "hydrostatic_bulk_modulus_GPa": 62.1}, "ground_state": {"method": "r²SCAN", "program": "dft", "energy_above_hull_meV_per_atom": 22, "magnetic_order": "ferromagnetic", "kind_of_order_is_decided_in_this_method": false}, "notes_on_the_results": {"notes": ["With 2% less and more volume (steps of 0.02 in ln V), and the shape and atoms relaxed, in the same magnetic order, the pressure changes by +1.29 and −1.19 GPa, which is a bulk modulus of 62.1 GPa. Each 1% of volume changes a by 0.17% and c by 0.66%.", "The integral of the spin density's size, which is 0.11 μB per atom, changes by −12.46% when squeezed and by +6.14% when stretched. Those make no single slope, as where the spin state changes. The squeezed side alone gives a d ln m/d ln V of 6.23 and the stretched side 3.07, and neither counts as a result.", "The remaining notes are on the crystal's structure and ground state.", "The magnetic order is undecided, since the lowest states are too close to rank with confidence. DFT often gives a metal weak moments that the real one lacks, so this one's may not be real."]}, "run_times": {"this_property": ["r²SCAN relaxation in a fixed cell, 5 runs (16 atoms, 245 k-points, spin-polarised): from 57 s (1 step) to 2.4 min (3 steps) on 16 vCPUs, summing to 7.3 min."]}}